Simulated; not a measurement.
{"formula": "InGaP2", "space_group": "P-4m2", "property": "electronic permittivity and Born charges", "method": {"name": "HSE06 perturbation theory, with the ions held, on the structure from r²SCAN", "program": "dft", "known_error": "In our tests of HSE06 on 19 crystals without moments, the electronic permittivity was typically 2% from the measured one, and at worst 35% too low."}, "notes": ["The indices and the reflectance, at normal incidence, hold well below the gap and above the vibrations, and the polarisability is by Clausius and Mossotti's relation. A single permittivity is a mean over directions, and the single index and the reflectance follow from the mean electronic permittivity. The principal indices are listed lowest first, and the birefringence is their spread.", "Tensors have x along a and y in the plane of a and b, and a Born tensor is that of the atom at its site's listed position, with a row for each direction of the field.", "The structure's stability wasn't tested in HSE06.", "The remaining notes are on the crystal's structure and ground state.", "The gap in r²SCAN is typically 20 to 30% too narrow, by our tests."], "caution": "Some of these results are doubtful; see the notes after them.", "values": {"electronic_permittivity": 9.11, "refractive_index": 3.02, "principal_refractive_indices": [3.012, 3.012, 3.03], "birefringence": 0.018, "reflectance_below_the_gap": 0.252, "electronic_polarisability_Å3_per_formula_unit": 16.0, "electronic_permittivity_tensor": [[9.07, 0, 0], [0, 9.07, 0], [0, 0, 9.18]], "born_charges_e": [{"site": "In", "mean": 2.46, "tensor": [[2.37, 0, 0], [0, 2.37, 0], [0, 0, 2.66]]}, {"site": "Ga", "mean": 2.36, "tensor": [[2.49, 0, 0], [0, 2.49, 0], [0, 0, 2.12]]}, {"site": "P", "mean": -2.41, "tensor": [[-2.58, 0, 0], [0, -2.27, 0], [0, 0, -2.39]]}]}, "structure": {"cell": {"a": 4.002, "c": 5.718}, "sites": [["In", "1a", 0, 0, 0], ["Ga", "1c", 0.5, 0.5, 0.5], ["P", "2g", 0, 0.5, 0.2714]], "relaxed_in": "r²SCAN", "starting_structure": "an ordered model of a disordered alloy, made by putting other elements into a structure from the Materials Project or the Crystallography Open Database and relaxing it with the learned potential PET-OMat"}, "ground_state": {"method": "r²SCAN", "program": "dft", "energy_above_hull_meV_per_atom": 29, "magnetic_order": "none"}, "notes_on_the_results": {"notes": ["Where the gap without exact exchange is narrow or closed, as it is here, HSE06's electronic permittivity can be far off.", "The remaining notes are on the crystal's structure and ground state.", "Another structure of this formula, one from Alexandria in space group I-42d, lies 17 meV per atom below the crystal."]}, "run_times": {"this_property": ["HSE06 single point (4 atoms, 96 k-points): 8 s on 16 vCPUs (AMD EPYC).", "HSE06 DFPT permittivity and Born charges with their ground state (4 atoms, 96 k-points, 1,960-point k-mesh for the field's response in a reduced basis, 3×3×3 k-mesh for the exact exchange in that response): 4.0 min on 16 vCPUs (AMD EPYC).", "Together these used 65 vCPU-minutes."]}}